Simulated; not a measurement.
{"material": "amorphous SiO₂/largely crystalline HfO₂ with an oxide layer of Te", "family": "dipole layers between amorphous silica and largely crystalline hafnia", "design": {"dopant": "Te", "codopant": null, "share": 50}, "added_cations_1e14_per_cm2": {"Te": 7.26}, "method": "Learned potentials made this structure. NEP89 quenched the two films, and PET-MAD relaxed them, and then, with every mass set to 25 u, melted the middle of the stack at 5000 K, held it at 3200 K for 4.5 ps, cooled it to 1400 K in 9 ps and then to 100 K, and relaxed it. r²SCAN at 500 eV (PAW, Γ point, dipole correction) then relaxed it for up to 12 steps, towards 0.12 eV/Å. Atoms tagged 0 stayed where the potentials put them, and those tagged 2 moved as one body. The undoped stacks' and crystalline oxides' values were calculated beforehand in the DFT code, with the same PAW files. A threshold shift is the vacuum step of a blank, which is the same stack with a layer of HfO₂, less this stack's.", "check_against_measurements": "This method missed its check: for six elements, differences between mean shifts were 0.32 V off, where 0.25 was allowed and predicting no change gives 0.44. That supports a large change's direction, and not its size. The other quantities are unchecked. No measured shift was compared for Te.", "limits": "There is no silicon channel, gate metal or fixed charge, and the layer was put at the interface by hand. The potentials have no explicit long-range electrostatics. PET-MAD's energies favour large dipoles more than r²SCAN's do, so it probably exaggerates differences between layers. The slab's free faces can set its gap. The melt's height is fixed by an assumed volume for each oxide, which the added thickness mostly repeats.", "note": "This is one small glass. Its step scatters from glass to glass by 0.6 to 1.2 V, depending on the layer, so only the mean of many is a prediction. A state's shares are as the DFT code divides it among the atoms, and another division would give other shares.", "zero_of_the_shifts": "The blank only adds HfO₂ to HfO₂, which should shift nothing, yet its vacuum step lies 0.26 ± 0.05 V from that of the stack with no layer, for an unknown cause. So the zero of these shifts is unsure by about that much, and those from the blank were mostly more negative than the measured ones.", "threshold_shift_of_all_cells_V": {"mean": -0.907, "standard_error": 0.072, "cells": 128, "mean_from_the_stack_with_no_layer": -0.642}, "r2SCAN": {"vacuum_step_hafnia_less_silica_eV": 0.023, "slab_gap_eV": 1.263, "highest_filled_state_shares": {"O": 0.4, "Si": 0.0, "Hf": 0.04, "Te": 0.56}, "lowest_empty_state_shares": {"O": 0.46, "Si": 0.03, "Hf": 0.03, "Te": 0.48}, "threshold_shift_V": -1.3, "largest_force_left_eV_per_angstrom": 0.113, "dopants": {"Te": {"effective_coordination_number": 3.0, "oxygen_bond_angstrom": 1.922, "share_of_its_oxygens_on_Si": 0.17, "share_of_its_oxygens_on_Hf": 0.83}}, "Si_O_Si_bridges": 43, "oxygens_on_one_Si": 10, "O_O_bonds": 1}, "structure_from_the_learned_potentials": {"cell_angstrom": [10.5, 10.5, 30.0], "elements": "O O O O O O Si O Si Si Si O O O O O Si Si Si O O O O O O Si Si Si O O O Si O O O O Si O O O O Si O O O O Si Si O O Si Si O O Si O O O O O Si Si Si Si O O O Si O O O Si O O Hf O O Hf Hf Hf O O O Hf O O O O Hf O O O Hf O O Hf O O O O Hf O Hf O O Hf O O O O O O Hf Hf Hf O Hf Hf O O O Hf Hf O Hf O O O Hf O Hf O O O O O O O O Hf Hf O O Hf O O O O Te O Te O O O Te Te O O O Te O O Te O Te Te O O", "tags": "010001100100101110101101100111011110100001101111011100001100000110101010222211121121122122122121222111221222211122111111122211121211212121222211111111111111111111111111", "positions_angstrom": [[2.609, 7.785, 8.182], [2.353, 9.874, 13.725], [5.663, 5.964, 8.399], [4.306, 8.141, 6.234], [8.296, 1.01, 6.07], [6.206, 7.124, 11.898], [7.892, 0.636, 10.91], [8.242, 5.737, 7.394], [5.286, 4.387, 8.333], [9.841, 7.019, 13.539], [10.488, 8.053, 6.348], [6.395, 3.799, 7.323], [0.841, 4.04, 11.418], [2.153, 3.563, 5.614], [5.579, 3.755, 9.816], [1.106, 9.735, 9.484], [2.384, 4.227, 12.0], [8.825, 5.439, 5.907], [1.246, 8.154, 9.008], [3.838, 4.085, 7.671], [4.748, 1.234, 10.003], [2.814, 5.757, 11.663], [0.274, 1.742, 5.904], [3.389, 3.113, 11.375], [4.708, 9.313, 12.558], [6.728, 1.001, 6.4], [0.624, 3.317, 6.148], [3.124, 9.678, 12.315], [7.727, 6.884, 9.733], [9.315, 10.455, 10.628], [6.477, 1.127, 8.028], [5.689, 0.277, 9.128], [0.811, 7.05, 12.86], [6.768, 10.209, 10.2], [7.675, 2.2, 10.49], [6.797, 8.0, 7.418], [1.072, 3.041, 9.122], [1.538, 8.068, 5.83], [9.853, 0.628, 8.098], [2.889, 5.972, 6.158], [6.051, 10.086, 5.977], [1.794, 7.021, 11.599], [0.236, 1.923, 9.951], [4.785, 4.361, 5.254], [2.844, 0.55, 11.468], [2.497, 2.205, 9.136], [3.316, 1.771, 10.476], [10.45, 0.378, 9.552], [9.567, 6.902, 5.61], [7.667, 0.569, 12.545], [5.617, 8.028, 13.112], [7.561, 6.424, 11.296], [9.976, 4.324, 5.578], [4.895, 9.647, 8.298], [7.15, 6.618, 8.211], [6.222, 2.207, 5.417], [4.742, 7.04, 14.094], [0.98, 7.133, 10.217], [7.487, 4.775, 5.145], [0.604, 3.731, 7.702], [3.409, 4.463, 6.137], [5.507, 8.925, 6.98], [6.265, 3.812, 5.703], [6.695, 3.427, 10.968], [2.649, 8.38, 11.541], [0.049, 7.833, 7.999], [6.146, 2.916, 12.461], [2.859, 7.511, 6.598], [8.78, 6.753, 12.318], [9.984, 9.557, 5.999], [6.778, 8.804, 13.877], [9.77, 0.587, 6.491], [8.809, 3.603, 22.841], [1.816, 8.854, 22.848], [7.059, 10.268, 23.327], [3.559, 1.208, 24.855], [0.653, 7.752, 17.097], [1.027, 1.266, 19.717], [5.34, 0.444, 16.87], [5.311, 2.355, 24.429], [5.635, 4.461, 18.783], [2.222, 2.575, 18.882], [3.564, 8.899, 24.807], [9.712, 6.381, 16.934], [7.2, 0.172, 18.604], [1.812, 6.132, 23.039], [7.062, 6.459, 24.851], [0.217, 10.334, 21.157], [7.06, 5.018, 23.325], [1.811, 3.604, 22.844], [6.518, 9.295, 16.488], [5.314, 3.601, 22.842], [3.56, 10.267, 23.33], [1.704, 0.061, 16.309], [8.81, 8.852, 22.845], [5.567, 3.665, 20.698], [0.062, 6.458, 24.853], [5.309, 0.881, 23.041], [7.061, 1.209, 24.851], [7.133, 4.895, 21.198], [8.11, 9.57, 15.146], [2.191, 3.933, 13.532], [8.81, 2.356, 24.426], [3.562, 3.65, 24.801], [5.171, 2.301, 17.344], [1.813, 7.603, 24.431], [1.811, 0.882, 23.04], [0.06, 1.21, 24.854], [3.563, 6.457, 24.851], [3.453, 10.166, 21.162], [10.072, 5.192, 21.104], [9.916, 0.666, 18.626], [0.061, 10.269, 23.329], [3.561, 5.018, 23.325], [0.266, 9.645, 17.361], [1.588, 9.902, 18.965], [8.609, 0.514, 20.36], [1.184, 4.462, 15.167], [3.044, 7.37, 20.171], [2.483, 3.091, 16.096], [7.607, 5.971, 16.859], [5.312, 7.604, 24.427], [1.811, 2.355, 24.429], [0.06, 8.9, 24.804], [3.571, 3.458, 17.679], [8.321, 3.879, 18.621], [2.455, 6.065, 15.399], [8.811, 0.879, 23.039], [1.858, 8.918, 20.735], [5.309, 8.852, 22.842], [5.158, 0.234, 20.3], [7.286, 2.24, 20.608], [5.312, 6.13, 23.036], [9.992, 2.195, 20.606], [7.058, 8.901, 24.801], [9.295, 6.471, 18.885], [7.061, 3.652, 24.803], [4.593, 2.058, 20.164], [0.058, 3.651, 24.8], [0.061, 5.019, 23.326], [8.812, 7.604, 24.43], [8.812, 6.131, 23.039], [6.845, 0.998, 14.997], [8.731, 3.737, 20.598], [3.816, 4.834, 21.046], [4.107, 0.628, 15.296], [0.105, 4.63, 16.924], [4.627, 10.104, 18.486], [2.364, 5.623, 20.048], [7.459, 4.798, 11.28], [9.177, 6.996, 20.689], [9.505, 0.367, 15.954], [10.483, 2.787, 14.847], [0.438, 7.553, 20.78], [5.993, 1.151, 13.309], [9.72, 2.335, 16.552], [8.852, 8.992, 19.608], [9.464, 8.399, 14.303], [6.935, 10.189, 21.184], [2.302, 1.02, 14.838], [1.01, 4.42, 10.006], [4.818, 4.914, 16.223], [6.934, 4.243, 17.336], [3.053, 5.338, 18.324], [7.358, 8.756, 18.31], [4.131, 6.629, 15.912], [10.01, 5.901, 14.738], [8.785, 8.6, 16.982]]}, "structure_after_r2SCAN": {"cell_angstrom": [10.5, 10.5, 30.0], "elements": "O O O O O O Si O Si Si Si O O O O O Si Si Si O O O O O O Si Si Si O O O Si O O O O Si O O O O Si O O O O Si Si O O Si Si O O Si O O O O O Si Si Si Si O O O Si O O O Si O O Hf O O Hf Hf Hf O O O Hf O O O O Hf O O O Hf O O Hf O O O O Hf O Hf O O Hf O O O O O O Hf Hf Hf O Hf Hf O O O Hf Hf O Hf O O O Hf O Hf O O O O O O O O Hf Hf O O Hf O O O O Te O Te O O O Te Te O O O Te O O Te O Te Te O O", "tags": "010001100100101110101101100111011110100001101111011100001100000110101010222211121121122122122121222111221222211122111111122211121211212121222211111111111111111111111111", "positions_angstrom": [[2.609, 7.785, 8.182], [2.441, 10.091, 13.772], [5.663, 5.964, 8.399], [4.306, 8.141, 6.234], [8.296, 1.01, 6.07], [6.196, 7.278, 11.86], [7.896, 0.709, 10.917], [8.242, 5.737, 7.394], [5.286, 4.387, 8.333], [9.756, 7.227, 13.53], [10.488, 8.053, 6.348], [6.395, 3.799, 7.323], [0.855, 4.102, 11.43], [2.153, 3.563, 5.614], [5.575, 3.764, 9.808], [1.11, 9.763, 9.449], [2.395, 4.337, 12.028], [8.825, 5.439, 5.907], [1.245, 8.176, 9.006], [3.838, 4.085, 7.671], [4.714, 1.264, 9.98], [2.791, 5.871, 11.65], [0.274, 1.742, 5.904], [3.385, 3.217, 11.365], [4.668, 9.448, 12.378], [6.728, 1.001, 6.4], [0.624, 3.317, 6.148], [3.075, 9.827, 12.316], [7.725, 6.926, 9.714], [9.312, 10.506, 10.63], [6.477, 1.127, 8.028], [5.67, 0.296, 9.138], [0.728, 7.097, 12.858], [6.77, 10.275, 10.207], [7.681, 2.275, 10.492], [6.797, 8.0, 7.418], [1.061, 3.085, 9.14], [1.538, 8.068, 5.83], [9.853, 0.628, 8.098], [2.889, 5.972, 6.158], [6.051, 10.086, 5.977], [1.746, 7.115, 11.633], [0.238, 1.948, 9.946], [4.785, 4.361, 5.254], [2.765, 0.669, 11.436], [2.496, 2.287, 9.128], [3.307, 1.866, 10.475], [10.453, 0.402, 9.555], [9.567, 6.902, 5.61], [7.659, 0.669, 12.542], [5.568, 8.215, 13.033], [7.524, 6.52, 11.292], [9.976, 4.324, 5.578], [4.895, 9.647, 8.298], [7.15, 6.618, 8.211], [6.222, 2.207, 5.417], [4.66, 7.247, 13.987], [0.971, 7.186, 10.225], [7.487, 4.775, 5.145], [0.604, 3.731, 7.702], [3.409, 4.463, 6.137], [5.507, 8.925, 6.98], [6.265, 3.812, 5.703], [6.69, 3.494, 10.98], [2.511, 8.521, 11.617], [0.049, 7.833, 7.999], [6.119, 2.982, 12.45], [2.859, 7.511, 6.598], [8.724, 6.868, 12.312], [9.984, 9.557, 5.999], [6.653, 9.057, 13.848], [9.77, 0.587, 6.491], [8.777, 4.108, 22.768], [1.784, 9.359, 22.775], [7.027, 10.772, 23.253], [3.527, 1.713, 24.782], [0.602, 8.134, 17.206], [0.994, 1.776, 19.624], [5.348, 0.809, 16.889], [5.279, 2.86, 24.356], [5.633, 4.834, 18.686], [2.242, 3.092, 18.883], [3.533, 9.404, 24.733], [9.709, 6.727, 16.952], [7.125, 0.575, 18.474], [1.78, 6.637, 22.965], [7.03, 6.963, 24.777], [0.183, 10.845, 21.082], [7.029, 5.522, 23.252], [1.78, 4.109, 22.771], [6.463, 9.605, 16.445], [5.282, 4.106, 22.769], [3.528, 10.772, 23.256], [1.72, 0.309, 16.28], [8.779, 9.357, 22.771], [5.544, 4.13, 20.623], [0.031, 6.963, 24.78], [5.278, 1.385, 22.968], [7.03, 1.714, 24.778], [7.107, 5.378, 21.111], [8.057, 9.828, 15.077], [2.229, 4.108, 13.566], [8.778, 2.86, 24.353], [3.53, 4.154, 24.727], [5.102, 2.674, 17.284], [1.781, 8.108, 24.357], [1.78, 1.386, 22.967], [0.029, 1.714, 24.78], [3.531, 6.961, 24.778], [3.396, 10.647, 21.113], [10.038, 5.716, 21.056], [9.86, 1.135, 18.561], [0.029, 10.774, 23.256], [3.53, 5.522, 23.251], [0.221, 10.034, 17.365], [1.551, 10.393, 18.916], [8.604, 1.026, 20.271], [1.091, 4.725, 15.154], [3.0, 7.834, 20.1], [2.385, 3.346, 16.062], [7.586, 6.33, 16.76], [5.28, 8.109, 24.353], [1.779, 2.86, 24.355], [0.028, 9.405, 24.731], [3.551, 3.881, 17.564], [8.343, 4.288, 18.48], [2.31, 6.432, 15.222], [8.779, 1.384, 22.965], [1.823, 9.392, 20.666], [5.278, 9.357, 22.768], [5.125, 0.633, 20.273], [7.322, 2.75, 20.524], [5.28, 6.634, 22.963], [9.991, 2.724, 20.52], [7.027, 9.405, 24.728], [9.064, 6.876, 18.882], [7.029, 4.156, 24.729], [4.645, 2.468, 20.138], [0.026, 4.156, 24.726], [0.029, 5.524, 23.253], [8.78, 8.109, 24.356], [8.78, 6.636, 22.965], [6.849, 1.262, 14.933], [8.72, 4.26, 20.476], [3.793, 5.318, 20.96], [4.111, 1.006, 15.264], [0.3, 5.131, 16.988], [4.562, 10.51, 18.463], [2.37, 6.08, 19.918], [7.395, 4.896, 11.282], [9.12, 7.506, 20.651], [9.512, 0.633, 15.806], [10.27, 3.252, 14.676], [0.38, 8.053, 20.641], [5.97, 1.237, 13.284], [9.578, 2.595, 16.366], [8.845, 9.471, 19.486], [9.384, 8.677, 14.148], [6.943, 10.681, 21.105], [2.293, 1.282, 14.827], [0.974, 4.466, 10.011], [4.644, 5.238, 16.09], [6.935, 4.616, 17.237], [3.102, 5.803, 18.226], [7.332, 9.146, 18.257], [3.971, 6.948, 15.786], [9.886, 6.218, 14.807], [8.742, 8.956, 16.911]]}, "run_times": ["melt and quench of 2 cells with the learned potential PET-MAD, 64 runs (168 atoms): 2,813 to 6,024 s each on 4 vCPUs (AMD EPYC, Intel Xeon).", "r²SCAN relaxation, 128 runs (168 atoms): 122 to 810 s each on 16 vCPUs (AMD EPYC, Intel Xeon).", "HSE06 single point, 4 runs (168 atoms): 427 to 714 s each on 16 vCPUs (AMD EPYC, Intel Xeon)."]}